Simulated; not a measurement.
{"formula": "ZnInAsTe", "space_group": "R3m", "property": "point defect", "of": {"defect": "In vacancy"}, "method": {"name": "HSE06 supercell at one k-point, with the atoms held where r²SCAN+rVV10 left them after a search in PBEsol, and corrected for its size", "program": "VASP 6.6.1, with our DFT code for the band gap and the permittivities, and pydefect 0.10.1 for the correction", "known_error": "This sort of defect wasn't checked systematically, but donors' levels deeper than 0.1 eV were 0.3 eV from measured ones on average, and anion vacancies' 0.5 eV."}, "notes": ["Charges from +1 to −3 were calculated, in a supercell of 48 atoms whose images lie 11.4 Å apart. There, at one mean-value k-point, away from Γ, VASP relaxed 19 defect structures with PBEsol, and then, with r²SCAN+rVV10, the best at each charge that the defect held. A relaxation stops, often at its first step in the second functional, once it is predicted to gain under 4 meV more in the first or 8 meV in the second, and that gain is counted. One that runs out of steps may have up to 50 meV left. The size correction (after Kumagai and Oba) uses a static permittivity of 12.9.", "At a charge of −1 or above, the vacancy's holes can bond the anions around it in many ways. So further starting structures brought those anions together, or moved one towards the empty site. The most promising new structures, if any, were also relaxed in r²SCAN+rVV10, and count where it finds them clearly lower. A still lower one isn't ruled out.", "The remaining notes are on the crystal's structure and ground state.", "Without spin–orbit coupling, a narrow gap in r²SCAN+rVV10 of a compound of Sb, Te, Hg or Tl can be too wide as well as too narrow.", "With spin–orbit coupling a gap in r²SCAN+rVV10 is usually too narrow, so it needn't be nearer the real one than the gap without."], "caution": "Some of these results are doubtful; see the notes after them.", "structure": {"cell": {"a": 4.303, "c": 21.095}, "sites": [["Zn", "3a", 0, 0, 0], ["In", "3a", 0, 0, 0.4875], ["As", "3a", 0, 0, 0.1149], ["Te", "3a", 0, 0, 0.6227]], "relaxed_in": "r²SCAN+rVV10", "starting_structure": "a calculated one, made by putting other elements into a structure from the Materials Project or the Crystallography Open Database and relaxing it with the learned potential PET-OMat"}, "values": {"host_band_gap_eV": 1.01, "stable_charges": null, "transition_levels": [{"charges": "+1/-3", "above_valence_band_eV": null, "below_conduction_band_eV": null}]}, "ground_state": {"method": "r²SCAN+rVV10", "program": "our DFT code", "energy_above_hull_meV_per_atom": 10, "magnetic_order": "none"}, "notes_on_the_results": {"notes": ["VASP then ran HSE06 on four of the defect's structures and on the perfect cell, with the atoms held. Those are the states that were stable in r²SCAN or might become so, and the hybrid hasn't tested any other charge. The valence-band top is the perfect cell's highest level, moved by r²SCAN's step from its k-point to the true top, and the gap of 1.0 eV is HSE06's by our DFT code. These values leave out spin–orbit coupling, which narrows the ground state's gap by 0.19 eV.", "As the Fermi level rises through the gap, the defect's charge seems to go from +1 to −3. (+1/−3) isn't settled: at a charge of −2, no state was found that holds its hole, but with a calculated band mass of 0.43 free-electron masses that would be bound too tightly for a hydrogen-like model. Whatever that state's energy, the charges −1 and −3 cross 0.50 eV above the valence-band top and 0.52 eV below the conduction-band bottom. The charge of +1 may not be stable at all, since the state at a charge of −2 may lie lower.", "Counting from the valence-band top, the study from r²SCAN+rVV10's energies, in the same gap, has (+1/−3) unsettled at 0.53 eV.", "At a charge of −3, its 3 nearest As (at first 2.62 Å away) move about 0.45 Å inwards, and its nearest Te (at first 2.85 Å away) moves about 0.15 Å inwards. At a charge of +1, one As atom nearby moves 2.6 Å, into the empty site, and then has 2 As at 2.50 Å and 1 Te at 2.74 Å.", "These further numbers aren't settled. By HSE06's own states, at +1, 0, −1 and −3, (+1/−3) lies 0.37 eV below the conduction-band bottom.", "At a charge of +1 it has in effect become As on In's site beside a vacancy of As. No barrier to that change was calculated, so a plain vacancy may persist, with other levels. Only the nearest neighbours are listed, so longer bonds may be left out."]}, "run_times": {"this_property": ["Our DFT code, r²SCAN single point, 2 runs (4 atoms): 5 s (108 k-points) and 6 s (392 k-points) on 4 vCPUs.", "Our DFT code, r²SCAN single point with band energies, 5 runs (4 atoms, 196 k-points): from 7 s (bands at 4 k-points) to 19 s (bands at 150 k-points) on 4 vCPUs, summing to 52 s.", "Our DFT code, HSE06 single point with band energies (4 atoms, 196 k-points, bands at 2 k-points): 53 s on 16 vCPUs (AMD EPYC).", "Our DFT code, r²SCAN DFPT Γ-point phonons, permittivity and Born charges with their ground state (4 atoms, 392 k-points, further k-points of its own for the field's response): 73 s on 16 vCPUs (AMD EPYC).", "pydefect, finite-size charge corrections, 23 runs: 2 to 3 s each on 4 vCPUs, summing to 47 s.", "Its runs, timed or not, include those on the perfect crystal, and the semilocal search for the defect's structures."]}}